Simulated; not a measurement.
{"formula": "C14H28N2O4", "space_group": "P-1", "property": "orbital make-up of the electronic states", "method": {"name": "r²SCAN+rVV10, with Löwdin's projections of the states", "program": "our DFT code", "known_error": "In our tests on 61 crystals, our DFT code and VASP agreed within 0.05 eV on a centre and 1 point on a share nine times in ten, but another choice of orbitals often changes a share by 10 to 60% of itself, and typically moves a centre by 0.1 eV, or by 0.3 for an early metal's d and 0.7 for a metal's p."}, "notes": ["Our DFT code projects the states on free atoms' orbitals, made orthogonal by Löwdin's method, and our own script averages over energy, so counts and shares are approximate.", "A shell's centre is the mean energy of the middle 80% of its filled states, over all its element's atoms, and its marks are the means around their 10% and 90% points. Its count includes its share of the bonds, so a formally empty shell has one too.", "What a shell has below the lowest energy that is counted, as in the 2s bands of N, O and F, is left out, so its count can be short.", "Energies are from the valence-band top, and states are counted down to −12 eV. A shell may have gaps between its marks, so its centre is a mean and needn't be a level. Weight in a distant band can pull a mark far out, and the centre too.", "The shares of the highest filled and the lowest empty state are means over any states that are degenerate with them. Those within 0.3 eV can differ, since a flatter band nearby can outweigh that state.", "The rest of the states lies in shells that aren't named, such as most elements' outer s, or in no orbital, as between the atoms.", "The remaining notes are on the crystal's structure and ground state.", "In a crystal of molecules, the gap in r²SCAN+rVV10 was typically 35 to 45% narrower than by G₀W₀ in our tests."], "structure": {"cell": {"a": 5.483, "b": 7.196, "c": 10.321, "alpha": 94.74, "beta": 100.52, "gamma": 105.95}, "sites": [["C", "2i", 0.0548, 0.2361, 0.1013], ["C", "2i", 0.0657, 0.9317, 0.9813], ["C", "2i", 0.0806, 0.6222, 0.86], ["C", "2i", 0.2283, 0.8567, 0.5844], ["C", "2i", 0.2818, 0.1771, 0.7228], ["C", "2i", 0.3441, 0.6909, 0.5591], ["C", "2i", 0.3992, 0.0133, 0.6979], ["H", "2i", 0.0361, 0.7977, 0.607], ["H", "2i", 0.0973, 0.1253, 0.7533], ["H", "2i", 0.1968, 0.9242, 0.4939], ["H", "2i", 0.2459, 0.246, 0.6338], ["H", "2i", 0.2616, 0.2723, 0.1429], ["H", "2i", 0.2734, 0.9686, 0.0219], ["H", "2i", 0.2301, 0.5893, 0.4705], ["H", "2i", 0.3592, 0.6118, 0.1978], ["H", "2i", 0.3519, 0.6104, 0.6443], ["H", "2i", 0.3852, 0.4475, 0.8474], ["H", "2i", 0.4092, 0.9254, 0.3246], ["H", "2i", 0.4296, 0.9459, 0.7885], ["H", "2i", 0.4574, 0.2524, 0.4552], ["H", "2i", 0.4954, 0.7166, 0.0812], ["O", "2i", 0.0535, 0.5323, 0.2161], ["O", "2i", 0.3239, 0.6628, 0.9043], ["N", "2i", 0.4602, 0.3315, 0.8284]], "relaxed_in": "r²SCAN+rVV10", "starting_structure": "a measured one from the Crystallography Open Database"}, "values": {"filled_shells": {"C 2p": {"electrons_per_atom": 2.9, "centre_eV": -4.24, "lower_mark_eV": -8.3, "upper_mark_eV": -1.6}, "H 1s": {"electrons_per_atom": 0.7, "centre_eV": -4.87, "lower_mark_eV": -9.4, "upper_mark_eV": -2.0}, "O 2p": {"electrons_per_atom": 4.7, "centre_eV": -2.25, "lower_mark_eV": -6.3, "upper_mark_eV": -0.1}, "N 2p": {"electrons_per_atom": 3.9, "centre_eV": -6.58, "lower_mark_eV": -8.9, "upper_mark_eV": -2.9}}, "shares_within_0.3_eV_of_the_valence_band_top_percent": {"O 2p": 65, "C 2p": 29, "N 2p": 3, "H 1s": 1, "the rest": 2}, "shares_within_0.3_eV_of_the_conduction_band_bottom_percent": {"C 2p": 78, "O 2p": 19, "H 1s": 1, "the rest": 3}, "shares_of_the_highest_filled_state_percent": {"O 2p": 50, "C 2p": 46, "N 2p": 2, "H 1s": 1, "the rest": 1}, "shares_of_the_lowest_empty_state_percent": {"C 2p": 79, "O 2p": 17, "H 1s": 1, "the rest": 3}}, "ground_state": {"method": "r²SCAN+rVV10", "program": "our DFT code", "energy_above_hull_meV_per_atom": 91, "magnetic_order": "none"}, "notes_on_the_results": {"notes": ["The remaining notes are on the crystal's structure and ground state.", "Its volume ends 8% smaller than in the measured structure from which it began. The calculation leaves out thermal and zero-point expansion."]}, "run_times": {"this_property": ["Our DFT code, r²SCAN+rVV10 single point with density of states (48 atoms, 60 k-points, 528-point k-mesh for the density of states): 62 s on 16 vCPUs (AMD EPYC)."]}}